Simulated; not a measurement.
{"formula": "CoMnCr2O6", "space_group": "R3", "property": "relaxed structure and formation energy", "method": {"name": "r²SCAN+U (U = 2.3 eV on Co, 1.7 eV on Mn and 1 eV on Cr)", "program": "dft", "known_error": "On oxides and halides with a U in our tests, it missed measured formation enthalpies by 0.03 eV per atom and volumes by 1% on average. Its competing phases and elements may have used any of our builds. Put on one zero, their energies agreed within 0.13 meV per atom in nine of ten, but about one magnetic run in fifty ended in another state."}, "notes": ["A learned potential took the relaxation's first steps, and DFT finished it. No distortion of lower symmetry was looked for, except any that an order of spins or orbitals brings, so the crystal may be unstable against one.", "The hull is built from a list of measured and predicted phases of these elements, in the same method. Most of those were relaxed by a learned potential and then loosely by DFT, which in a few left the potential's cell as it was.", "The energies of the metals with a U, and of O₂, F₂ and Cl₂, each have a shift that is fitted to measured formation enthalpies.", "A label such as Cr1 counts that element's sites, in the structure's order.", "The formation energy is relative to Co's fitted energy, Mn's fitted energy, Cr's fitted energy and O₂'s fitted energy.", "Our list of phases has no other structure of this formula, so none was compared.", "In our tests on oxides, the gap in r²SCAN with a U missed measured ones by 0.5 eV on average, and was about as often too wide as too narrow.", "r²SCAN+U can choose the wrong magnetic order, or give one to a crystal that really has none."], "caution": "Some of these results are doubtful; see the notes after them.", "structure": {"cell": {"a": 4.991, "c": 13.526}, "sites": [["Co", "3a", 0, 0, 0], ["Mn", "3a", 0, 0, 0.486], ["Cr", "3a", 0, 0, 0.2886], ["Cr", "3a", 0, 0, 0.7948], ["O", "9b", 0.0157, 0.3003, 0.3919], ["O", "9b", 0.021, 0.6742, 0.5528]], "relaxed_in": "r²SCAN+U (U = 2.3 eV on Co, 1.7 eV on Mn and 1 eV on Cr)", "before_relaxation": {"source": "a calculated one from the Alexandria database", "space_group": "R3", "cell": {"a": 5.073, "c": 13.769}, "sites": [["Co", "3a", 0, 0, 0], ["Mn", "3a", 0, 0, 0.4895], ["Cr", "3a", 0, 0, 0.292], ["Cr", "3a", 0, 0, 0.7966], ["O", "9b", 0.0084, 0.2985, 0.3951], ["O", "9b", 0.026, 0.6747, 0.5574]]}}, "values": {"formation_energy_eV_per_atom": -2.014, "energy_above_hull_meV_per_atom": 27, "band_gap_eV": 1.57, "gap_is_direct": true, "least_direct_gap_eV": 1.57, "density_g_per_cm3": 5.36, "volume_Å3_per_atom": 9.72, "magnetic_order": "ferrimagnetic", "kind_of_order_is_decided_in_this_method": true, "net_moment_μB_per_formula_unit": 6.0, "dimensions_of_bonding": 3, "is_polar": true, "nearest_neighbours_Å": {"Mn–O": 1.91, "Cr–O": 1.96, "Co–O": 1.99}, "neighbours": {"Co": "6 O (3 at 1.99 and 3 at 2.21 Å) [CoO₆ octahedron, uneven bonds, angles 77 to 105°]", "Mn": "6 O (3 at 1.91 and 3 at 1.94 Å) [MnO₆ octahedron, angles 82 to 99°]", "Cr1": "6 O (3 at 1.97 and 3 at 2.02 Å) [CrO₆ octahedron, angles 78 to 99°]", "Cr2": "6 O (3 at 1.96 and 3 at 2.00 Å) [CrO₆ octahedron, angles 82 to 99°]", "O1": "1 Mn at 1.94 Å, 2 Cr at 1.96 and 2.02 Å and 1 Co at 1.99 Å", "O2": "1 Mn at 1.91 Å, 2 Cr at 1.97 and 2.00 Å and 1 Co at 2.21 Å"}, "shortest_distances_of_other_pairs_Å": {"Mn–Cr": 2.67, "Co–Cr": 2.77, "Co–Mn": 3.54, "Cr–Cr": 3.61}, "lowest_mixture_of_other_formulas": [{"formula": "CoCr2O4", "space_group": "Fd-3m", "share_of_atoms": 0.7, "formation_energy_eV_per_atom": -2.13, "structure_is_from": "the Materials Project"}, {"formula": "MnO2", "space_group": "P4_2/mnm", "share_of_atoms": 0.3, "formation_energy_eV_per_atom": -1.836, "structure_is_from": "the Materials Project"}], "energy_above_that_mixture_meV_per_atom": 27}, "notes_on_the_results": {"notes": ["Through its 6 O, Co shares a face with 1 Cr, edges with 3 Cr, and corners with 6 Mn and 3 Cr. Through its 6 O, Mn shares a face with 1 Cr, edges with 3 Cr, and corners with 6 Co and 3 Cr. Through its 6 O, Cr1 shares a face with 1 Mn, edges with 3 Co, and corners with 3 Mn and 6 Cr (Cr–O–Cr 130 to 137°). Through its 6 O, Cr2 shares a face with 1 Co, edges with 3 Mn, and corners with 3 Co and 6 Cr (Cr–O–Cr 130 to 137°).", "Occupations of the d shells' natural orbitals, out of 1 for each spin, with U = 2.3 eV on Co and 1 eV on Cr and 1.7 eV on Mn: Co, majority 0.99 × 5 and minority 0.98 × 2, 0.13 × 2, 0.05; Mn, majority 0.99 × 3, 0.53 × 2 and minority 0.30 × 2, 0.12, 0.11 × 2; Cr1, majority 0.98, 0.96 × 2, 0.32 × 2 and minority 0.23 × 2, 0.10, 0.08 × 2; Cr2, majority 0.97 × 3, 0.32 × 2 and minority 0.24 × 2, 0.09 × 3.", "The electrons with a U may settle in several states, and this is the lowest that a search found in this cell.", "The band gap is direct, at the zone-boundary point k = (0, 0.5, 1). Both edges of the gap belong to the majority spin. Here k is in the reciprocal axes of the conventional cell."]}, "run_times": {"relaxation_and_ground_state": ["The learned potential PET-OMat, first guess at the structure, which DFT may not use (10 atoms): 9 s on 4 vCPUs (AMD EPYC).", "r²SCAN+U single point, 2 runs (10 atoms, spin-polarised): 31 s (98 k-points) and 2.4 min (100 k-points) on 4 vCPUs (AMD EPYC).", "r²SCAN+U search for the lowest filling of the orbitals, 4 runs (10 atoms, 3×3×3 k-mesh, spin-polarised, light settings): 13 s to 2.0 min each on 4 vCPUs (AMD EPYC), summing to 4.4 min.", "r²SCAN+U single point, 28 runs: from 8 s (10 atoms, 98 k-points, light settings) to 76 s (10 atoms, 100 k-points, spin-polarised) on 4 vCPUs (AMD EPYC), summing to 11 min.", "r²SCAN+U single point, 15 runs (20 atoms, 64 k-points, spin-polarised, light settings): 13 to 20 s each on 16 vCPUs (AMD EPYC), summing to 4.0 min.", "r²SCAN+U relaxation, 6 runs (10 atoms, spin-polarised): from 11 s (98 k-points, 6 steps) to 87 s (6×6×6 k-mesh, 9 steps) on 16 vCPUs (AMD EPYC), summing to 4.2 min.", "r²SCAN+U single point with band energies, 2 runs (10 atoms, 432 k-points, spin-polarised): 10 s (bands at 8 k-points) and 20 s (bands at 113 k-points) on 16 vCPUs (AMD EPYC).", "Together these used 3.5 vCPU-hours."]}}